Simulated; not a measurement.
{"material": "amorphous Hf₈₅Si₁₅ oxynitride with 42% N", "nominal_atomic_percent": {"Hf": 32.04, "N": 26.17, "O": 36.14, "Si": 5.65}, "how_its_cells_were_made": "The learned potential PET-MAD-S 1.6 cooled 6 melts of about 100 atoms (starting temperature 4400 to 4500 K) at 97 to 300 K/ps, with its pressure corrected to DFT's, to 45% of their starting temperature, and then to 300 K in a few ps. VASP, in r²SCAN+rVV10 without spin, then relaxed each glass's atoms and volume at 0 K. Springs kept the hot anions from pairing. So fast a quench leaves more disorder than a real glass has, and the composition may really crystallise or unmix.", "cells": 6, "density": {"method": "The volume that VASP's r²SCAN+rVV10 gave after the learned potential's quench.", "known_error": "It was 4% from the measured density (root mean square) in 45 oxide glasses and dense films.", "g_per_cm3": 8.96}, "thermal_conductivity": {"method": "Calculated by the harmonic theory of Allen and Feldman, in r²SCAN+rVV10 without spin, by our plane-wave PAW DFT code. That relaxed each cell's atoms again at its volume, to 0.003 eV/Å, and found its force constants by perturbation theory, at 500 eV and Γ. They were interpolated to 4×4×4 wavevectors, with the long-ranged forces of the Born charges. A mode's diffusivity sums its couplings to the others by the heat flux, and we gave that sum's delta function a Gaussian's standard deviation of 1.2 meV, which is four spacings of the lower half of the modes. The modes have Bose–Einstein statistics, and the structure is frozen at every temperature. Anharmonicity, the long free paths of sound waves, any electrons' heat and a film's interfaces are left out.", "known_error": "It usually reads low, and it failed its check on films. For about 55 bulk oxide glasses at room temperature, it gave a median 0.8 of the measured value, and 0.65 to 1.1 for eight in ten. About a quarter of those were measured as diffusivities, which we multiplied by our own heat capacities. For 19 oxide and nitride films the median was 0.8 too, but that range was 0.5 to 1.6, and it predicted the changes between one laboratory's films no better than assuming none. In–Zn and In–Ga–Zn oxides read 0.45 to 0.75, and no oxide of Hf or Zr could be checked. Other temperatures are nearly unchecked, and the cold values can be much lower still, as Si₃N₄'s was at 100 K.", "numerical_tests": "In tests on three to fourteen oxide cells each, other k-points, a higher cutoff or HSE06 moved the value at 300 K by under 2%. Twice the atoms moved Al₂O₃'s by 2%, and SiO₂'s by −1 ± 8%. VASP's force constants, with our own sum, agreed within 3% in two cells.", "cautions": ["Some of these results are doubtful; see the notes after them."], "at_300_k_w_per_m_k": 0.75, "its_standard_error_over_the_cells": 0.01, "by_cell_at_300_k_w_per_m_k": {"1": 0.719, "2": 0.753, "3": 0.74, "4": 0.779, "5": 0.725, "6": 0.784}, "thermal_diffusivity_at_300_k_mm2_per_s": 0.315, "by_temperature_w_per_m_k": {"100 K": 0.381, "150 K": 0.511, "200 K": 0.614, "250 K": 0.692, "300 K": 0.75, "400 K": 0.825, "500 K": 0.868, "600 K": 0.894}, "notes_on_the_results": {"cautions": ["In cells 1, 2 and 6, some interpolated modes away from Γ are imaginary, and are left out."]}}, "minimum_thermal_conductivity": {"method": "Cahill and Pohl's formula, for comparison, with the speeds of sound from Voigt's averages of VASP's r²SCAN+rVV10 elastic constants. For those a learned potential proposed how the ions follow a strain.", "known_error": "For about 75 oxides and nitrides, the value at 300 K was a median 1.0 times the measured one, and 0.7 to 1.6 for eight in ten. Such cells' Young's moduli average about a fifth under the measured ones, so the speeds are probably a tenth low.", "longitudinal_and_transverse_speeds_km_per_s": [4.87, 2.55], "at_300_k_w_per_m_k": 0.92, "at_high_temperature_w_per_m_k": 1.0}, "thermodynamics": {"method": "Our harmonic sums over the same r²SCAN+rVV10 modes of our DFT code, at constant volume.", "known_error": "They weren't checked against measurements. They leave out anharmonicity, expansion, the glass transition and the configurational entropy.", "heat_capacity_j_per_g_k": {"100 K": 0.114, "150 K": 0.166, "200 K": 0.208, "250 K": 0.241, "300 K": 0.266, "400 K": 0.3, "500 K": 0.32, "600 K": 0.332}, "vibrational_entropy_at_300_k_j_per_k_and_mole_of_atoms": 19.6, "zero_point_energy_mev_per_atom": 73.4}, "vibrations": {"method": "Our sums over the same harmonic r²SCAN+rVV10 modes and Allen–Feldman diffusivities of our DFT code, with the cells pooled. A participation ratio is 1 where all atoms share a mode's energy equally.", "known_error": "They weren't checked against measurements. In four cells of various glasses, VASP's wavenumbers agreed within about 5 cm⁻¹ (root mean square). So small a cell describes the lowest band poorly, and overstates a localised mode's participation ratio.", "columns": ["per cent of the modes", "their mean diffusivity in mm²/s", "per cent of the conductivity at 300 K", "their mean participation ratio at Γ", "per cent of the infrared intensity at Γ, by the Born charges of every cell"], "by_wavenumber_per_cm": {"0 to 100": [10.2, 0.529, 23.4, 0.23, 0.8], "100 to 200": [19.5, 0.337, 27.5, 0.26, 3.8], "200 to 300": [12.7, 0.22, 10.9, 0.3, 13.0], "300 to 400": [11.9, 0.266, 10.9, 0.29, 20.4], "400 to 500": [12.7, 0.289, 11.0, 0.3, 18.7], "500 to 600": [11.3, 0.279, 8.0, 0.27, 16.3], "600 to 700": [7.6, 0.303, 4.8, 0.26, 8.6], "700 to 800": [6.1, 0.236, 2.4, 0.19, 6.2], "800 to 900": [4.7, 0.141, 0.9, 0.1, 5.8], "900 to 1000": [2.1, 0.088, 0.2, 0.06, 3.7], "1000 to 1100": [0.9, 0.038, 0.0, 0.03, 2.2], "1100 to 1200": [0.2, 0.073, 0.0, 0.02, 0.5]}}, "dielectric_response": {"method": "Perturbation theory in r²SCAN+rVV10 by our DFT code, on a shifted 2×2×2 mesh, with the ions' part from the harmonic modes at Γ. One soft mode can dominate that part in a cell, so these are medians over every cell.", "known_error": "These weren't themselves checked against measurements. In 356 oxide cells both constants were a median 2% above those of a method in VASP, whose static constant erred by about 25% against measured oxides. That one was 1.6 to 1.8 times too high for five of nine films with much La or Zr, and only 0.4 to 0.6 of the four highest measured constants, those of Nb₂O₅, SrTa₂O₆, LaLuO₃ and a bismuth borate.", "electronic_dielectric_constant": 5.3, "static_dielectric_constant": 21.3, "mean_born_charges_e": {"Hf": 4.82, "N": -3.11, "O": -2.58, "Si": 3.52}}, "notes_on_the_results": {"remarks": ["2 of the 6 melts showed Bragg peaks at first, and ended amorphous only when cooled again, faster."]}, "run_times": ["r²SCAN+rVV10 relaxation, perturbation theory with a field and Allen–Feldman sums in our DFT code, 6 runs (98 to 101 atoms): 692 to 922 s each on 16 vCPUs (AMD EPYC)."]}